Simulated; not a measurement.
{"formula": "Sr6PaO8", "space_group": "Fm-3m", "property": "refractive index and optical absorption", "method": {"name": "r²SCAN by independent particles, moved to HSE06's gap, without excitons, local fields, phonons or spin–orbit coupling", "program": "dft", "known_error": "We have no test on magnets, and in our tests on 54 other crystals with direct gaps over 1.2 eV, it missed the refractive index measured below the gap by 3% on average."}, "notes": ["Spin–orbit coupling, which is left out, splits a partly filled f shell, and may change the gap and this spectrum markedly.", "The onsets share the error of HSE06's gap. We have no test on such magnets, and in our tests on four magnetic dioxides of actinides HSE06 missed the measured gap by 0.3 eV on average.", "The remaining notes are on the crystal's structure and ground state.", "Few compounds of Pa have been made, so a missing competing phase is likelier than usual.", "A partly filled 5f shell has several states in r²SCAN, and a calculation can end in one that is up to 0.1 eV per atom above the lowest, with another gap and another ranking of the magnetic orders.", "r²SCAN puts the filled 5f levels of protactinium too high and the empty ones too low, so the real gap may be much wider than r²SCAN's, as it was by 1.5 to 2 eV in our tests of three dioxides.", "The ground state's two gaps alone don't show whether spin–orbit coupling has inverted the bands.", "r²SCAN can choose the wrong magnetic order, or give one to a crystal that really has none."], "caution": "Some of these results are doubtful; see the notes after them.", "structure": {"cell": {"a": 10.299}, "sites": [["Sr", "24d", 0, 0.25, 0.25], ["Pa", "4a", 0, 0, 0], ["O", "8c", 0.25, 0.25, 0.25], ["O", "24e", 0.2193, 0, 0]], "relaxed_in": "r²SCAN", "starting_structure": "a calculated one from the Alexandria database"}, "values": {"refractive_index_at_long_wavelengths": 2.01, "electronic_permittivity": 4.04, "refractive_index_at_589_nm": 1.8, "abbe_number": null, "onset_of_direct_absorption_at_1_per_μm_eV": 1.15, "onset_above_band_gap_eV": 0.0, "onset_of_direct_absorption_at_10_per_μm_eV": 5.73, "direct_absorption_at_589_nm_per_μm": 5.5, "efficiency_of_an_ideal_solar_cell_0.5_μm_thick_by_direct_absorption_percent": 32.9}, "ground_state": {"method": "r²SCAN", "program": "dft", "energy_above_hull_meV_per_atom": 30, "magnetic_order": "antiferromagnetic", "kind_of_order_is_decided_in_this_method": false}, "notes_on_the_results": {"notes": ["Every transition is moved up by 0.90 eV, which makes the least direct gap 1.15 eV, as in HSE06. That is also its band gap.", "The transition across r²SCAN's least direct gap is weak: its Kane energy 2|p|²/m is 0.13 eV, as a mean over polarisations. That is summed over the 3 transitions within about 0.03 eV of the lowest. No transition at that point up to 3.0 eV higher has a mean Kane energy of 1 eV.", "Up to 8 eV, the mean ε₂, smoothed by 0.1 eV, has peaks of 1.5 at 1.7 eV, 0.76 at 2.9 eV and 0.52 at 4.1 eV.", "Light of 589 nm lies above the direct gap, so the index there is the real part of a complex one, which we haven't tested and which can change fast with the wavelength. The mean index rises by 0.1239 from 656 to 486 nm, for an Abbe number of 6.5, which doesn't count, since the crystal absorbs at or near those wavelengths.", "Sunlight (AM1.5G) offers 42.2 mA/cm² above the band gap of 1.15 eV, of which a film 500 nm thick on a mirror, with no reflection at its front, absorbs 41.5. With only the radiative loss of a perfect absorber with that gap, a film's efficiency would be 32.9%. That is as uncertain as the absorption near the edge.", "The shift exceeds the gap that it corrects, so the strength of the absorption near the edge is uncertain. Where that absorption is strong, the index is uncertain too, even at long wavelengths. In a magnet one shift for all transitions is crude, and those within an ion's own shell, which colour many such crystals, are missing. Its magnetic order, with its orbitals, has less symmetry than the given structure, and so adds to any difference between polarisations. Domains, or warmth, would average that part out. With Pa, spin–orbit coupling could lower the edge by anything from almost nothing to about 1.2 eV, and no value from this spectrum is corrected for that. If p, d or f levels of Pa form a band edge, spin–orbit coupling mixes them, which can brighten a weak or forbidden transition, though not one that parity forbids. r²SCAN misplaces the f levels of Pa, so the transitions from or to them are unreliable.", "The order of its spins splits polarisations that the given structure makes alike, so the spread of the onsets is unsure, and the birefringence may owe something to that order.", "The remaining notes are on the crystal's structure and ground state.", "The ground state's moments on protactinium are the spins alone, without the orbital moments that spin–orbit coupling brings. The real moments on protactinium, and their order, may be quite different, or they may vanish.", "The magnetic order is undecided, since the lowest states are too close to rank with confidence. The spins lie 7.3 Å or more apart and hardly couple, so they would be paramagnetic at all but the lowest temperatures.", "The gap depends on the order: in r²SCAN and on the same k-points, another state, with a net moment of 1.0 μB per formula unit, has a gap that is 0.13 eV narrower."]}, "run_times": {"this_property": ["HSE06 single point with band energies (30 atoms, 16 k-points, bands at 2 k-points, spin-polarised): 7.4 min on 16 vCPUs (Intel Xeon).", "HSE06 single point with band energies (30 atoms, 16 k-points, bands at 2 k-points, spin-polarised): 3.1 min on 32 vCPUs (Intel Xeon).", "PBEsol+U single point, 2 runs (30 atoms, 4 k-points, spin-polarised): 15 to 16 s each on 4 vCPUs (Intel Xeon).", "PBEsol+U search for the lowest filling of the orbitals (30 atoms, 4 k-points, spin-polarised, light settings): 15 s on 4 vCPUs (Intel Xeon).", "r²SCAN single point with independent-particle optics, 2 runs (30 atoms, 108 k-points, spin-polarised): 38 s (1 k-point for the optics, 120 empty bands) and 52 min (192 empty bands, k·p interpolation between the k-points) on 16 vCPUs (Intel Xeon).", "Together these used 18 vCPU-hours."]}}